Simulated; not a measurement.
{"formula": "Sc4Co3Zn", "space_group": "P4/mmm", "property": "magnetocrystalline anisotropy and orbital moments", "method": {"name": "r²SCAN with spin–orbit coupling, in the projected form, by second variation, summed by tetrahedra", "program": "dft", "known_error": "On 20 ferromagnetic metals in our tests, given their measured structures and orders, it had the measured easy direction for 16 and the anisotropy constant within a factor of two for 10, but another order can reverse its sign. r²SCAN has no unique form for spins that can tilt. On 60 random magnets with small cells, in the DFT code but with smearing, older PAW data and coarser k-meshes, the spin–orbit part in its multicollinear form, which we trust less, differed from the projected form's by a median of 21%, and had the other sign for 6. In the projected form, second variation came within 10% of self-consistent runs for 56 of the 58 of those that had both."}, "notes": ["The anisotropy is for 0 K, and includes the dipolar energy. We haven't tested the orbital moments against measurements.", "An element's sites are numbered as they come in the structure.", "The remaining notes are on the crystal's structure and ground state.", "r²SCAN puts the magnetic metals Cr, Fe and Co too low in energy beside many of their compounds, so one that has been made can seem unstable, most of all where that element is among its competing phases.", "r²SCAN can give a metal moments that are too large, or that the real one lacks, and can choose the wrong order."], "caution": "The crystal's structure or ground state is in some doubt; see the notes after the results.", "values": {"anisotropy_constant_MJ_per_m3": -0.032, "anisotropy_energy_meV_per_magnetic_atom": -0.0088, "easy_plane_at_right_angles_to": "c", "direction_is_clear_of_the_k_point_error": true, "spin_magnetisation_T": 0.14, "orbital_moments_μB": {"spins along c": {"Sc": -0.008, "Co1": 0.048, "Co2": 0.059, "Co3": 0.044}, "spins along a": {"Sc": -0.007, "Co1": 0.049, "Co2": 0.057, "Co3": 0.047}}}, "structure": {"cell": {"a": 4.511, "c": 6.461}, "sites": [["Sc", "4i", 0, 0.5, 0.2386], ["Co", "1a", 0, 0, 0], ["Co", "1b", 0, 0, 0.5], ["Co", "1c", 0.5, 0.5, 0], ["Zn", "1d", 0.5, 0.5, 0.5]], "relaxed_in": "r²SCAN", "starting_structure": "a calculated one from the Alexandria database"}, "ground_state": {"method": "r²SCAN", "program": "dft", "energy_above_hull_meV_per_atom": 24, "magnetic_order": "ferromagnetic"}, "notes_on_the_results": {"notes": ["Spin–orbit coupling is added to the collinear state by second variation. In r²SCAN the spin moments within atomic spheres are Sc −0.28, Co1 1.35, Co2 1.51, Co3 1.31, Zn −0.08 μB.", "The spins lie in the plane at right angles to c. Along c they cost 0.0088 meV per magnetic atom more, so K = −0.0322 MJ/m³, to within about 0.0055 from the k-points and how they are summed.", "In meV per magnetic atom, the energy along a less that along c is made of −0.0089 from spin–orbit coupling in second variation with smearing, −0.0002 from removing the smearing and +0.0003 from the dipolar fields between the atoms (without a sample's shape). Half the change in each element's spin–orbit energy is Sc +0.0076, Co −0.0124, Zn −0.0041. That splits what two elements cause together equally between them, and would add up to the first part if second order were exact.", "Orbital moments are means over a site's atoms, projected on orthogonalised (Löwdin) atomic orbitals, in second variation, and positive where parallel to the atom's spin.", "The anisotropy field 2|K|/M would be 0.56 T, but no field, magnetic hardness or energy product is given as a value where μ₀M is under 0.2 T.", "The dipolar part is summed over the spin density of the run without spin–orbit coupling. It leaves out each atom's field on itself, taking an atom to be all the points that lie nearest to it. With touching spheres as the atoms, it would be +0.0001 meV per magnetic atom, in place of +0.0003.", "In its projected form, r²SCAN sees the spin density only along the direction that is being tested, so a tilt of the spins away from that direction has no exchange field.", "The finest k-mesh has 2,048 points. The directions' energies are summed on it by tetrahedra, which have no smearing but converge more slowly with the k-mesh. The density, the spin and orbital moments and the elements' shares have a Gaussian smearing of 0.1 eV. The PAW data and the cutoff, of 561 eV, are the defaults of the DFT code.", "The remaining notes are on the crystal's structure and ground state.", "Another structure of this formula, one built by analogy with a form of Sc₄Co₃Cu, in space group P4/mmm too but with its atoms arranged differently, lies 23 meV per atom below the crystal."]}, "run_times": {"this_property": ["r²SCAN single point (8 atoms, 256 k-points, spin-polarised): 14 s on 4 vCPUs (Intel Xeon).", "NumPy and SciPy, dipolar sum over the spin density: 3 s on 4 vCPUs (Intel Xeon).", "r²SCAN single point with force-theorem magnetic anisotropy, continued from the converged state (8 atoms, 256 k-points, 2,048-point k-mesh for the non-self-consistent bands, spin-polarised): 2.1 min on 4 vCPUs (Intel Xeon).", "Together these used 9.5 vCPU-minutes."]}}